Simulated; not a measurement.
{"formula": "CaSn2F6", "space_group": "C2/c", "property": "electric field gradients and quadrupole couplings", "method": {"name": "r²SCAN", "program": "dft", "known_error": "In our tests on 74 crystals, 83 quadrupole couplings of various elements lay typically 10% from the measured ones, and within 25% four times in five, though small ones can be far off."}, "notes": ["The gradients are for atoms at rest. Vzz is the tensor's principal value of largest size. A coupling is the size of eQVzz/h, for the isotope's tabulated quadrupole moment Q (Stone, IAEA, INDC(NDS)-0833, 2021). A site's number counts its element's sites in the structure's order.", "Spin–orbit coupling is left out, which can move the gradients at and beside Sn. In our tests it moved some heavy elements' by next to nothing, and Bi's in Bi₂Se₃ by over half.", "The remaining notes are on the crystal's structure and ground state.", "The gap of a halide in r²SCAN is typically 25 to 35% too narrow, by our tests."], "caution": "Some of these results are doubtful; see the notes after them.", "values": {"sites": {"Ca": {"Vzz_1e21_V_per_m2": -1.39, "asymmetry": 0.75, "Vzz_axis": "along c", "isotope": "43Ca", "quadrupole_coupling_size_MHz": 1.37, "highest_NQR_line_MHz": 0.275}, "Sn": {"Vzz_1e21_V_per_m2": -19.0, "asymmetry": 0.27}, "F1": {"Vzz_1e21_V_per_m2": 8.12, "asymmetry": 0.35}, "F2": {"Vzz_1e21_V_per_m2": 5.83, "asymmetry": 0.8}, "F3": {"Vzz_1e21_V_per_m2": 5.7, "asymmetry": 0.58}}}, "structure": {"cell": {"a": 9.587, "b": 11.354, "c": 5.371, "beta": 103.36}, "sites": [["Ca", "4e", 0, 0.1214, 0.25], ["Sn", "8f", 0.1748, 0.3874, 0.1033], ["F", "8f", 0.1269, 0.3025, 0.414], ["F", "8f", 0.1357, 0.1971, 0.981], ["F", "8f", 0.1401, 0.0408, 0.6178]], "relaxed_in": "r²SCAN", "starting_structure": "a calculated one from the Alexandria database"}, "ground_state": {"method": "r²SCAN", "program": "dft", "energy_above_hull_meV_per_atom": 47, "magnetic_order": "none"}, "notes_on_the_results": {"notes": ["Where the asymmetry is near 1, Vzz's sign and axis say little.", "The remaining notes are on the crystal's structure and ground state.", "The crystal lies 47 meV per atom above another structure of this formula, a measured one (COD 1526708) in space group P-1."]}, "run_times": {"this_property": ["r²SCAN single point with electric field gradients (18 atoms, 144 k-points): 10 s on 16 vCPUs (AMD EPYC)."]}}